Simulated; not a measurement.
{"formula": "Na", "space_group": "Im-3m", "property": "relaxed structure and ground state", "method": {"name": "r²SCAN0", "program": "dft", "in_general": "The crystal is relaxed with density functional theory in a plane-wave PAW code, using r²SCAN0, a hybrid of r²SCAN with a quarter of exact exchange, with spin. DFT starts from a learned potential's guess (PET-MAD or PET-OMat) where that lies near the starting structure, and from the starting structure too where the guess goes far. A few collinear magnetic orders are tried wherever a moment survives, and the relaxation keeps the starting symmetry unless such an order lowers it. All this is at 0 K, for perfectly ordered crystals, without zero-point energy, spin–orbit coupling, a Hubbard U or long-range dispersion forces. Here r²SCAN relaxes each crystal first and searches its magnetic orders. r²SCAN0 then relaxes it again on a coarser k-mesh, and its energy is corrected to the usual mesh by the change that r²SCAN shows between the two. In HSE06, where we tested it, that leaves an error of about 2 meV per atom in an insulator, and up to 20 in a metal. Where both functionals give a crystal no moments and a gap of over 0.15 eV, and r²SCAN shows that the coarser mesh displaces its structure, that is corrected in the same way."}, "notes": ["r²SCAN0 began from r²SCAN's result, and ran on a coarser k-mesh. Its energy is corrected to the usual mesh by the change that r²SCAN shows between the two, which in a metal leaves it uncertain by 5 to 20 meV per atom."], "structure": {"cell": {"a": 4.234}, "sites": [["Na", "2a", 0, 0, 0]], "relaxed_in": "r²SCAN0", "starting_structure": "a measured one from the Crystallography Open Database", "before_relaxation": {"space_group": "Im-3m", "cell": {"a": 4.235}, "sites": [["Na", "2a", 0, 0, 0]]}}, "values": {"volume_Å3_per_atom": 37.96, "density_g_per_cm3": 1.01, "formation_energy_eV_per_atom": 0.0, "band_gap_eV": 0.0, "magnetic_order": "none"}, "measured": ["Measured at 78 K: a = 4.235 Å (Barrett, Acta Crystallographica, 1956; COD 9011002). The relaxed volume is 0.1% smaller."], "notes_on_the_results": {"notes": ["Relaxed Na: space group Im-3m, 1 atom in the primitive cell, 37.96 Å³ per atom, 1.01 g/cm³", "Neighbours: Na has 8 Na at 3.67 Å [cube].", "Formation energy: 0.000 eV per atom, from bcc Na (space group Im-3m).", "Magnetism: no moments.", "r²SCAN had relaxed the crystal to 37.67 Å³ per atom.", "Band gap (r²SCAN0): none, so it is a metal."]}, "run_times": {"this_calculation": ["r²SCAN single point, 3 runs (1 atom): from 3 s (11×11×11 k-mesh) to 5 s (18×18×18 k-mesh) on 4 vCPUs (AMD EPYC), summing to 12 s.", "r²SCAN relaxation, 3 runs (1 atom): from 5 s to 7 s (both of those: 14×14×14 k-mesh, spin-polarised, 4 steps) on 4 vCPUs (AMD EPYC), summing to 17 s.", "r²SCAN0 relaxation (1 atom, 11×11×11 k-mesh, 4 steps): 26 s on 16 vCPUs (AMD EPYC).", "Together these used 8.9 vCPU-minutes."]}}